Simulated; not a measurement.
{"formula": "La3NiIr2Zn3", "space_group": "P-62m", "property": "surface energy and work function", "of": {"face": "(1 1 -2 0)", "terminations": ["half a plane of Zn, with 2 Zn at 1.23 Å beneath it as cut", "half a plane of Zn, with 2 La at 0.09 Å beneath it as cut"]}, "method": {"name": "r²SCAN on a slab", "program": "dft", "known_error": "In our r²SCAN tests, work functions were 0.2 eV too low on average and up to 0.7 (37 faces of 16 crystals), and five elements' mean surface energies within 21% of measurement; compounds' are untested."}, "notes": ["The slab has no spin, so any moment that Ni would take up at the face is left out.", "The surface stress is rough: in our test on one face of a metal, it went from 0.8 to 1.9 N/m with the mesh and the thickness.", "The cut leaves half of one plane on each side, and a face that ends in a whole plane can have very different values.", "The cut breaks 21.8 La–Zn (3.30 to 3.31 Å), 7.9 La–Ir (2.96 Å), 7.9 La–La (3.80 Å), 6.0 Ir–Zn (2.94 Å), 2.0 La–Ni (3.06 Å), 2.0 Ni–Zn (2.56 Å) and 2.0 Zn–Zn (2.81 Å) bonds per nm², for the two new faces together.", "The slab's two sides differ, so its energy and stress are their means, and any pair of numbers is in the order of the terminations.", "The slab is bare and stoichiometric. A learned potential (PET-OMat) chose its cut and starting positions, from which r²SCAN relaxed it, with its middle held. A reconstruction may have been missed, and no other thickness was tried.", "The values leave out spin–orbit coupling."], "caution": "Some of these results are doubtful; see the notes after them.", "values": {"mean_surface_energy_J_per_m2": 1.14, "work_function_eV": [4.1, 2.5], "mean_tensile_surface_stress_averaged_over_directions_N_per_m": 1.1, "outer_atoms_move_out_from_slab_middle_A": [{"Zn": 0.11}, {"Zn": -0.4}]}, "structure": {"cell": {"a": 7.319, "c": 3.975}, "sites": [["La", "3f", 0.4181, 0, 0], ["Ni", "1a", 0, 0, 0], ["Ir", "2d", "1/3", "2/3", 0.5], ["Zn", "3g", 0.7785, 0, 0.5]], "relaxed_in": "r²SCAN", "starting_structure": "a calculated one from the Open Quantum Materials Database", "slab": {"atoms": 54, "thickness_A": 11.0, "surface_cell": {"a": 3.97, "b": 25.35, "gamma": 90.0}}}, "ground_state": {"method": "r²SCAN", "program": "dft", "energy_above_hull_meV_per_atom": 15, "magnetic_order": "none"}, "notes_on_the_results": {"notes": ["Relaxing moves Zn atoms by up to 1.9 Å, so the values are of a face that has rearranged, and may no longer end as it was cut.", "Another cut of this face gives 1.07 J/m², as the mean of its two sides."]}, "run_times": {"this_property": ["The learned potential PET-OMat, first guess at the structure, which DFT may not use (9 atoms): 9 s on 4 vCPUs (AMD EPYC).", "The learned potential PET-OMat, screening and relaxations of candidate slabs, 4 runs (at most 112 atoms): from 20 s (1 face) to 4.0 min (10 faces) on 16 vCPUs (AMD EPYC), summing to 6.0 min.", "r²SCAN relaxation in a fixed cell, 5 runs (cell with vacuum): from 16 s (27 atoms, 25 k-points, 5 steps) to 5.8 min (54 atoms, 20 k-points, 9 steps) on 16 vCPUs, summing to 9.5 min.", "r²SCAN single point, 7 runs: from 17 s (27 atoms, 64 k-points, cell with vacuum) to 3.0 min (36 atoms, 56 k-points, cell with vacuum) on 16 vCPUs, summing to 8.4 min.", "r²SCAN single point, 3 runs (9 atoms): from 49 s (1,088 k-points) to 3.1 min (1,260 k-points) on 4 vCPUs (Intel Xeon), summing to 6.9 min.", "Together these used 6.9 vCPU-hours.", "These runs were for 5 cuts of its faces together."]}}